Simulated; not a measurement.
{"formula": "LaIn3", "space_group": "Pm-3m", "property": "relaxed structure and ground state", "method": {"name": "PBEsol", "program": "dft", "in_general": "The crystal is relaxed with density functional theory in a plane-wave PAW code, using PBEsol, a GGA functional, with spin. DFT starts from a learned potential's guess (PET-MAD or PET-OMat) where that lies near the starting structure, and from the starting structure too where the guess goes far. A few collinear magnetic orders are tried wherever a moment survives, and the relaxation keeps the starting symmetry unless such an order lowers it. All this is at 0 K, for perfectly ordered crystals, without zero-point energy, spin–orbit coupling, a Hubbard U or long-range dispersion forces."}, "values": {"volume_Å3_per_atom": 26.03, "density_g_per_cm3": 7.71, "formation_energy_eV_per_atom": -0.519, "band_gap_eV": 0.0, "magnetic_order": "none"}, "structure": {"cell": {"a": 4.704}, "sites": [["La", "1a", 0, 0, 0], ["In", "3c", 0, 0.5, 0.5]], "relaxed_in": "PBEsol", "starting_structure": "a calculated one from the Materials Project", "before_relaxation": {"space_group": "Pm-3m", "cell": {"a": 4.774}, "sites": [["La", "1a", 0, 0, 0], ["In", "3c", 0, 0.5, 0.5]]}}, "notes_on_the_results": {"notes": ["Relaxed LaIn₃: space group Pm-3m, 4 atoms in the primitive cell, 26.03 Å³ per atom, 7.71 g/cm³", "Neighbours: La has 12 In at 3.33 Å [cuboctahedron]. In has 4 La at 3.33 Å and 8 In at 3.33 Å [cuboctahedron].", "Formation energy: −0.519 eV per atom, from double hcp La (space group P6_3/mmc) and tetragonal In (space group I4/mmm).", "Magnetism: no moments. No lower state came from starting with parallel or opposed spins.", "Band gap (PBEsol): none, so it is a metal. The density of states at the Fermi level, averaged over about 0.1 eV, is 0.59 per eV per atom."]}, "run_times": {"this_calculation": ["PBEsol single point, 8 runs: from 3 s (4 atoms, 500 k-points, light settings) to 6 s (8 atoms, 250 k-points, spin-polarised, light settings) on 4 vCPUs, summing to 35 s.", "PBEsol relaxation, 2 runs (4 atoms, 4 steps): 8 s (500 k-points) and 8 s (2,048 k-points) on 4 vCPUs (AMD EPYC).", "PBEsol single point with band energies (4 atoms, 500 k-points, bands at 85 k-points): 6 s on 4 vCPUs (Intel Xeon).", "Together these used 3.8 vCPU-minutes."]}}